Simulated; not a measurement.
{"formula": "La6Ir2PtAu3", "space_group": "C2/m", "property": "Mössbauer parameters", "of": {"nucleus": "197Au"}, "method": {"name": "r²SCAN", "program": "dft", "known_error": "Those of linear gold(I) were 11 to 38% too small, and those of square-planar gold(III) up to 1.9 mm/s off, most of all where the measured one is near zero."}, "notes": ["Spin–orbit coupling is left out, which can move the gradients at and beside Ir, Pt and Au. In our tests it moved some heavy elements' by next to nothing, and Bi's in Bi₂Se₃ by over half.", "The line was fitted to shifts from −1.47 to +2.45 mm/s, so one outside that range may be further off."], "caution": "Some of these results are doubtful; see the notes after them.", "structure": {"cell": {"a": 7.382, "b": 12.774, "c": 7.583, "beta": 108.95}, "sites": [["La", "4i", 0.2695, 0, 0.7813], ["La", "8j", 0.2459, 0.1712, 0.2239], ["Ir", "4g", 0, 0.3325, 0], ["Pt", "2a", 0, 0, 0], ["Au", "2d", 0, 0.5, 0.5], ["Au", "4h", 0, 0.1608, 0.5]], "relaxed_in": "r²SCAN", "starting_structure": "a calculated one from the Alexandria database"}, "values": {"sites": {"Au1": {"isomer_shift_mm_per_s": null, "quadrupole_splitting_mm_per_s": 0.38, "Vzz_1e21_V_per_m2": 3.59, "asymmetry": 0.2, "Vzz_axis": "at 22° to its shortest bond (to La)"}, "Au2": {"isomer_shift_mm_per_s": null, "quadrupole_splitting_mm_per_s": 0.34, "Vzz_1e21_V_per_m2": 3.15, "asymmetry": 0.26, "Vzz_axis": "at 44° to its shortest bond (to La)"}}}, "ground_state": {"method": "r²SCAN", "program": "dft", "energy_above_hull_meV_per_atom": 29, "magnetic_order": "none"}, "notes_on_the_results": {"notes": ["The parameters are for atoms at rest. Velocities are for the γ ray of 77.3 keV. The splitting has the sign of eQVzz, for the ground level's tabulated quadrupole moment Q of +547 mb (Stone, IAEA, INDC(NDS)-0833, 2021). A site's number counts its element's sites in the structure's order.", "At Au1 the isomer shift comes out as +9.01 mm/s.", "At Au1, a coarser mesh of k-points changes the quadrupole splitting by 0.03 mm/s.", "At Au2 the isomer shift comes out as +8.98 mm/s.", "At Au2, a coarser mesh of k-points changes the quadrupole splitting by 0.04 mm/s.", "By Löwdin's projections in the DFT code, Au1's d orbitals hold 9.65 electrons, and dxy + dx²−y² − (dxz + dyz)/2 − dz² is +0.02, with z along the axis of Vzz; Au2's d orbitals hold 9.65 electrons, and dxy + dx²−y² − (dxz + dyz)/2 − dz² is +0.02, with z along the axis of Vzz. These counts move charge from anions to cations, so they compare only between sites with like neighbours, and to about 0.03 electron. A positive imbalance makes Vzz more positive, but uneven p orbitals, which aren't counted, often outweigh it.", "The isomer shift is against a source in Pt, from the density at the nucleus by a straight line that is fitted to the measured shifts of 12 sites. It misses those by nearly a fifth of their range, so the shift isn't given as a value."]}, "run_times": {"this_property": ["r²SCAN single point with electric field gradients (12 atoms, 576 k-points): 3.7 min on 16 vCPUs (Intel Xeon).", "r²SCAN single point with electric field gradients on a coarser k-mesh as a check (12 atoms, 256 k-points): 2.2 min on 4 vCPUs (Intel Xeon).", "r²SCAN single point (12 atoms, 256 k-points): 29 s on 16 vCPUs (AMD EPYC).", "Together these used 76 vCPU-minutes."]}}